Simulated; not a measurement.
{"step": "SiHBr2* → SiBr2* + H*", "face": "TiSi(210)", "about": "Part of a network of reactions for the thermal atomic layer deposition of TiSi on itself. The slab was cut from the crystal at rev-vdW-DF2's lattice (a = 6.520, b = 3.632, c = 4.994 Å), and is 8.2 Å thick, with its lowest 56% of atoms held and Si outermost. In rev-vdW-DF2 it had the lowest surface energy of 38 endings of 9 low-index faces that aren't polar, each in its smallest cell, at chemical potentials midway between those of the film's equilibria with its two neighbouring solids. In rev-vdW-DF2's tests of this slab with Cl, CO and an adatom, a finer k-mesh than the energies' moved an energy of adsorption by up to 0.005 eV (0.3%), a wider cell (where the site was the same) by 0.006 eV (0.4%), and more held layers by 0.03 eV (1.6%), where the percentages are of those energies' mean size.", "method": "Plane-wave PAW DFT in our DFT code. rev-vdW-DF2 made the structures and vibrations, from starts that learned potentials proposed, and r²SCAN+rVV10, optB88-vdW and RPBE are single points on those structures. optB88-vdW is close kin to rev-vdW-DF2, so their agreement shows little, and RPBE has no dispersion, so it binds large fragments too weakly. A star marks what is adsorbed. Each fragment is alone in its cell on a clean face, where a film that grows is crowded and rough. Energies are electronic, with no zero-point energy unless they say so. The slab is Ti32Si32, with its lowest 36 atoms held, in a cell of 0.97 nm² by 25 Å, with a dipole correction. Its k-mesh is 2×2 shifted for structures and 3×3 shifted for energies, which are extrapolated from a Gaussian smearing of 0.2 eV. Each energy had a search for lower electronic states. rev-vdW-DF2's also tested for a magnet, and the other methods have spin only where it found one. Wavenumbers are with the slab held still, so by the reduced mass the stretch of a bond to one of its atoms is too low, by up to about half where that atom is much the lighter. Reactants and products are each at their lowest found, and apart, from runs that aren't among those timed here. Atoms count as bonded within 1.22 times the sum of their covalent radii plus 0.1 Å, and hollows of different stacking aren't told apart.", "search": "The learned potential PET-MAD began 18 scans and 40 guesses with the bonds half made, and refined the lowest, which it also tried at 24 other places. Another learned potential climbed from 32 copies of the lowest tops. DFT tried 4 of the lowest paths, and a lower one may exist. Moves between sites and conformers are taken to be faster than the step. One calculator jumped between all these structures, which is the likely cause of any warning on its trajectory's energy.", "known_errors": ["Against 15 barriers of small molecules on Ru, Rh, Ir and NiAl, derived from measurements (three are those of functionals that match molecular beams, one of them RPBE), the mean absolute error was 0.41 eV (46% of the mean size) in rev-vdW-DF2, 0.50 (55%) in r²SCAN+rVV10, 0.35 (39%) in optB88-vdW and 0.16 (18%) in RPBE. On average rev-vdW-DF2 put the 7 from the gas 0.56 eV (77%) too low, the 5 splittings on the surface 0.29 eV (31%) too low and the 3 recombinations 0.28 eV (22%) too high. In rev-vdW-DF2, 29 differences between them of over 0.2 eV (0.87 on average) were 58% off, and 86% had the right sign. So rev-vdW-DF2 missed our pass mark (0.2 eV and 25%, with differences under 50% off and 85% right in sign). RPBE met it. Trends between faces are barely tested. No measured case had a halogen, a precursor or a large ligand, or was on Mo or a silicide.", "A random 162 steps were searched again on PET-MAD alone, about three times as hard and from another seed. In rev-vdW-DF2 its top was over 0.1 eV lower (about 14% of a typical barrier) in 24, and that much higher in 11. Only 10 of the lower ones were converged saddles that lead to the products, and those were at most 0.5 eV lower.", "As a test of the program alone, VASP made r²SCAN+rVV10 single points on the same structures for 1099 steps of smaller fragments without spin. Its barriers differed from our DFT code's by a mean 0.004 eV (0.6% of their mean size), and by at most 0.03."], "outcome": "The top is a saddle that was converged on DFT's forces, with a negative curvature along its mode. DFT relaxations from its two sides gave the structures before and after it. Those could stop at 0.05 eV/Å, so either may be a shelf and no true minimum.", "top_above_the_reactants_eV": {"rev-vdW-DF2": 0.61, "r²SCAN+rVV10": 0.54, "optB88-vdW": 0.69, "RPBE": 0.46, "range": "0.23 eV, 40% of their mean size (0.15 eV without RPBE)"}, "reaction_energy_eV": {"rev-vdW-DF2": 0.06, "r²SCAN+rVV10": 0.14, "optB88-vdW": 0.12, "RPBE": 0.17, "range": "0.11 eV, 90% of their mean size (0.08 eV without RPBE)", "signs": "agree"}, "rates": {"about": "By transition-state theory, at kT/h over the highest in free energy of the top and the two sides, with no tunnelling, diffusion or count of equivalent paths. Where two fragments meet, a constant is per site, and is to be multiplied by both coverages. The adsorbate's atoms vibrate harmonically on a rigid slab, with imaginary modes and those under 50 cm⁻¹ raised to that, which understates the entropy of what is loosely bound.", "°C": [200, 300, 400], "forward": {"rev-vdW-DF2_zero_point_change_to_the_top_eV": -0.08, "rev-vdW-DF2_prefactor_over_the_top_at_300_°C_per_s": "8.8e+12", "log10_rate_constant_per_s": {"rev-vdW-DF2": [7.3, 8.3, 9.1], "r²SCAN+rVV10": [8.1, 9.0, 9.6], "optB88-vdW": [6.5, 7.7, 8.5], "RPBE": [8.9, 9.6, 10.2], "range": [2.4, 1.9, 1.7], "range_without_RPBE": [1.6, 1.3, 1.1]}}, "backward": {"rev-vdW-DF2_zero_point_change_to_the_top_eV": -0.05, "rev-vdW-DF2_prefactor_over_the_top_at_300_°C_per_s": "1.1e+13", "log10_rate_constant_per_s": {"rev-vdW-DF2": [7.6, 8.6, 9.3], "r²SCAN+rVV10": [9.3, 10.0, 10.5], "optB88-vdW": [7.5, 8.5, 9.2], "RPBE": [10.4, 10.9, 11.3], "range": [2.9, 2.4, 2.1], "range_without_RPBE": [1.8, 1.5, 1.3]}}}, "in_rev-vdW-DF2": {"apart": {"SiHBr2*": "Br to 1 Ti (×2); Si to 1 Ti", "SiBr2*": "Br to 1 Ti (×2); Si to 1 Si and 1 Ti", "H*": "H to 1 Si and 2 Ti"}, "along_the_path": {"before": {"eV_against_the_top_on_the_structures_mesh": -0.15, "parting_Si2–H3_Å": 1.58, "bonded": "Si to 1 Si and 2 Ti; H to 1 Ti; Br to 1 Ti"}, "top": {"eV_against_the_top_on_the_structures_mesh": 0.0, "parting_Si2–H3_Å": 1.98, "bonded": "Si to 1 Si and 2 Ti; H to 1 Ti; Br to 1 Ti"}, "after": {"eV_against_the_top_on_the_structures_mesh": -0.28, "parting_Si2–H3_Å": 2.71, "bonded": "Br to 1 Ti (×2); Si to 1 Si and 1 Ti; H to 1 Si and 2 Ti"}}, "at_the_top": {"bonds_to_the_slab_Å": {"Si2–Si(s)": [2.32], "Si2–Ti(s)": [2.43, 3.07], "H3–Ti(s)": [1.88], "Br4–Ti(s)": [2.77]}, "own_bonds_Å": {"Br1–Si2": 2.26, "Si2–Br4": 2.37}, "bader_charge_e": -0.73, "bader_charges_e": {"Br1": -0.64, "Si2": 0.86, "H3": -0.35, "Br4": -0.61}, "work_function_eV": {"clean": 4.59, "with_it": 4.67}, "d_band_centre_of_the_bonded_atoms_when_clean_eV": 1.05, "largest_move_of_a_slab_atom_Å": 0.2, "wavenumbers_cm-1": "722i 28 35 50 79 103 146 261 308 392 435 1305", "structure_Å": "Br1 0.00 0.00 3.16; Si2 1.03 1.03 1.43; H3 -0.33 2.33 0.80; Br4 2.90 2.07 2.45; Ti(s) 0.30 1.60 -0.82; Ti(s) 3.48 1.78 -0.25; Si(s) 1.94 -0.46 -0.10"}}, "run_times": ["a search for a fragment's poses with the learned potential PET-MAD (68 atoms): 263 s on 16 vCPUs (AMD EPYC).", "a search for a step's saddles with the learned potential PET-MAD (68 atoms): 750 s on 16 vCPUs (Intel Xeon).", "rev-vdW-DF2 search for a saddle and its ends in our DFT code, with the learned potential PET-MAD choosing the steps, 2 runs (68 atoms): 345 to 468 s each on 16 vCPUs (AMD EPYC, Intel Xeon).", "rev-vdW-DF2 relaxation of a slab in our DFT code (64 atoms): 52 s on 16 vCPUs (Intel Xeon).", "rev-vdW-DF2 single point on a slab in our DFT code, with a search for lower electronic states, 3 runs (64 to 68 atoms): 60 to 227 s each on 16 vCPUs (AMD EPYC, Intel Xeon).", "r²SCAN+rVV10 single point on a slab in our DFT code, with a search for lower electronic states, 2 runs (64 to 68 atoms): 89 to 346 s each on 16 vCPUs (AMD EPYC, Intel Xeon).", "optB88-vdW single point on a slab in our DFT code, with a search for lower electronic states, 2 runs (64 to 68 atoms): 49 to 72 s each on 16 vCPUs (Intel Xeon).", "RPBE single point on a slab in our DFT code, with a search for lower electronic states, 2 runs (64 to 68 atoms): 32 s each on 16 vCPUs (AMD EPYC, Intel Xeon).", "searches for saddles and their ends with a learned potential, and not DFT (68 atoms): 23 s on one shared H100.", "rev-vdW-DF2 force constants of an adsorbate by finite differences in our DFT code (68 atoms): 217 s on 16 vCPUs (AMD EPYC)."]}